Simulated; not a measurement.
{"formula": "InTeF", "space_group": "P2_1/m", "property": "relaxed structure and formation energy", "method": {"name": "r²SCAN+rVV10", "program": "dft", "known_error": "On layered crystals in our tests, it missed measured formation enthalpies by 0.08 eV per atom and volumes by 1.9% on average; but in 131 F-rich crystals, r²SCAN+rVV10, mostly without a U, made every volume smaller than the measured one, by 6% on average. Its competing phases and elements may have used one too. Put on one zero, their energies agreed within 0.13 meV per atom in nine of ten, but about one magnetic run in fifty ended in another state."}, "notes": ["A learned potential took the relaxation's first steps, and DFT finished it. No distortion of lower symmetry was looked for, except any that an order of spins or orbitals brings, so the crystal may be unstable against one.", "The values with spin–orbit coupling rest on a further run, with no atom moved. All the others leave it out.", "The hull is built from a list of measured and predicted phases of these elements, in the same method. Most of those were relaxed by a learned potential and then loosely by DFT, which in a few left the potential's cell as it was.", "The formation energy is relative to fcc In, trigonal Te and F₂ molecules.", "Our list of phases has no other structure of this formula, so none was compared.", "The gap in r²SCAN+rVV10 is typically 20 to 30% too narrow, by our tests."], "structure": {"cell": {"a": 5.853, "b": 4.143, "c": 6.638, "beta": 111.78}, "sites": [["In", "2e", 0.2386, 0.25, 0.4431], ["Te", "2e", 0.6757, 0.25, 0.8186], ["F", "2e", 0.8672, 0.25, 0.3985]], "relaxed_in": "r²SCAN+rVV10", "before_relaxation": {"source": "a calculated one from the Alexandria database", "space_group": "P-1", "cell": {"a": 4.336, "b": 6.172, "c": 7.305, "alpha": 66.92, "beta": 82.78, "gamma": 82.23}, "sites": [["In", "2i", 0.1875, 0.2572, 0.4415], ["Te", "2i", 0.2462, 0.8212, 0.7882], ["F", "2i", 0.2197, 0.6211, 0.3815]]}}, "values": {"formation_energy_eV_per_atom": -1.44, "energy_above_hull_meV_per_atom": 56, "cohesive_energy_eV_per_atom": 3.45, "band_gap_eV": 1.25, "gap_is_direct": false, "least_direct_gap_eV": 1.32, "density_g_per_cm3": 5.81, "volume_Å3_per_atom": 24.91, "magnetic_order": "none", "formation_energy_with_spin_orbit_eV_per_atom": -1.436, "band_gap_with_spin_orbit_eV": 1.2, "least_direct_gap_with_spin_orbit_eV": 1.26, "dimensions_of_bonding": 2, "is_polar": false, "nearest_neighbours_Å": {"In–F": 2.08, "In–Te": 2.83}, "neighbours": {"In": "3 F (1 at 2.08 and 2 at 2.50 Å) and 3 Te (1 at 2.83 and 2 at 2.86 Å)", "Te": "3 In (1 at 2.83 and 2 at 2.86 Å)", "F": "3 In (1 at 2.08 and 2 at 2.50 Å)"}, "shortest_distances_of_other_pairs_Å": {"In–In": 3.54}, "lowest_mixture_of_other_formulas": [{"formula": "In2Te3", "space_group": "Cc", "share_of_atoms": 0.556, "formation_energy_eV_per_atom": -0.42, "structure_is_from": "our own calculations"}, {"formula": "InF3", "space_group": "Pnma", "share_of_atoms": 0.444, "formation_energy_eV_per_atom": -2.841, "structure_is_by_analogy": true}], "energy_above_that_mixture_meV_per_atom": 56}, "notes_on_the_results": {"notes": ["The crystal's relaxation began in space group P-1 with 6 atoms in the primitive cell, and ended within 0.03 Å of the higher symmetry of space group P2_1/m.", "Through its 3 Te and 3 F, In shares edges with 6 In.", "The strongest bonds, judged by their lengths, form layers, and the shortest contact between those is Te–F at 3.59 Å.", "The InF₃ in the mixture lies 9 meV per atom below a measured form, which is in space group R-3c (COD 1535574).", "No moments survive from a start with parallel spins.", "The band gap is indirect, from Γ to a point near k = (0.29, 0, 0.37). The least direct gap lies at Γ. Here k is in the reciprocal axes of the conventional cell."]}, "run_times": {"relaxation_and_ground_state": ["The learned potential PET-MAD, first guess at the structure, which DFT may not use (6 atoms): 13 s on 4 vCPUs (AMD EPYC).", "r²SCAN+rVV10 single point, 2 runs (6 atoms): 7 s (45 k-points) and 14 s (60 k-points, spin-polarised) on 4 vCPUs (AMD EPYC).", "r²SCAN+rVV10 relaxation, 3 runs (6 atoms): from 16 s (60 k-points, 13 steps) to 35 s (280 k-points, 14 steps) on 16 vCPUs (AMD EPYC), summing to 69 s.", "r²SCAN+rVV10 single point with band energies (6 atoms, 60 k-points, bands at 225 k-points): 6 s on 16 vCPUs (AMD EPYC).", "r²SCAN+rVV10 single point with band energies, 2 runs (6 atoms, 60 k-points): 8 s (bands at 15 k-points) and 10 s (bands at 36 k-points) on 4 vCPUs (AMD EPYC).", "r²SCAN+rVV10+SOC single point with band energies (6 atoms, 45 k-points, bands at 14 k-points): 7 s on 16 vCPUs (AMD EPYC).", "Together these used 25 vCPU-minutes."]}}